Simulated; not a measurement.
{"formula": "Ni6SiTe2", "space_group": "I4mm", "property": "plasma frequency and Fermi velocity", "method": {"name": "r²SCAN", "program": "The DFT code and BoltzTraP2 26.3.1", "known_error": "In our tests on 28 metals, its plasma frequencies missed the measured ones by 13% in the median and were mostly too high, most of all in the magnets Fe and FeSn, at 1.7 and 2.6 times the measured."}, "notes": ["BoltzTraP2 interpolated the bands from 456 irreducible k-points. The sums over the Fermi surface are at 300 K, without spin–orbit coupling. The plasma frequency is Drude's, unscreened. All electrons are taken to have one mean free path λ, which isn't calculated. Correlations that make electrons heavier are left out.", "These are the figures of the magnetic order that is given, and can change much with that order."], "caution": "The crystal's structure or ground state is in some doubt; see the notes after the results.", "structure": {"cell": {"a": 3.698, "c": 18.568}, "sites": [["Ni", "2a", 0, 0, 0], ["Ni", "2a", 0, 0, 0.3092], ["Ni", "4b", 0, 0.5, 0.0835], ["Ni", "4b", 0, 0.5, 0.4159], ["Si", "2a", 0, 0, 0.499], ["Te", "2a", 0, 0, 0.173], ["Te", "2a", 0, 0, 0.8195]], "relaxed_in": "r²SCAN", "starting_structure": "a calculated one, made by putting other elements into a structure from the Materials Project or the Crystallography Open Database and relaxing it with the learned potential PET-OMat"}, "values": {"plasma_frequency_eV": 3.72, "rms_fermi_velocity_1e5_m_per_s": 3.73, "resistivity_times_mean_free_path_1e-16_ohm_m2": 14.4, "lowest_plasma_frequency_eV": 2.22, "highest_plasma_frequency_eV": 4.27, "resistivity_times_mean_free_path_along_best_axis_1e-16_ohm_m2": 10.9, "resistivity_times_mean_free_path_along_worst_axis_1e-16_ohm_m2": 42.4, "spin_polarisation_of_current_percent": 14}, "ground_state": {"method": "r²SCAN", "program": "dft", "energy_above_hull_meV_per_atom": 54, "magnetic_order": "ferromagnetic", "kind_of_order_is_decided_in_this_method": false}, "notes_on_the_results": {"notes": ["The plasma frequency is 4.27 eV in the ab plane and 2.22 along c, with a root mean square of 3.72.", "The resistivity times λ is 10.9 × 10⁻¹⁶ Ω m² in the ab plane and 42.4 along c, with a harmonic mean of 14.4.", "The mean plasma frequency is 2.80 eV for the majority spin and 2.44 eV for the minority spin, which add in squares. In these sums the two spins have 0.27 and 0.26 states per eV and atom, with root-mean-square velocities of 3.95 and 3.49 × 10⁵ m/s. With one relaxation time, the current's spin polarisation is 14%, in favour of the majority spin.", "The remaining notes are on the crystal's structure and ground state.", "The magnetic order is undecided, since the lowest states are too close to rank with confidence. DFT often gives a metal weak moments that the real one lacks, so this one's may not be real."]}, "run_times": {"this_property": ["r²SCAN single point with band energies, 5 runs (9 atoms, 675 k-points, spin-polarised): from 21 s (bands at 72 k-points) to 54 s (bands at 320 k-points) on 16 vCPUs, summing to 3.1 min.", "BoltzTraP2, band interpolation and Boltzmann transport, 3 runs (9 atoms, 15 bands): from 6 s (72 irreducible k-points) to 12 s (456 irreducible k-points) on 4 vCPUs (AMD EPYC), summing to 24 s.", "Together these used 52 vCPU-minutes."]}}